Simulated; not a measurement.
{"material": "amorphous SiO₂/largely crystalline HfO₂ with an oxide layer of 75% Tl and 25% La", "family": "dipole layers between amorphous silica and largely crystalline hafnia", "design": {"dopant": "Tl", "codopant": "La", "share": 25}, "added_cations_1e14_per_cm2": {"La": 1.81, "Tl": 5.44}, "method": "Learned potentials made this structure. NEP89 quenched the two films, and PET-MAD relaxed them, and then, with every mass set to 25 u, melted the middle of the stack at 5000 K, held it at 3200 K for 4.5 ps, cooled it to 1400 K in 9 ps and then to 100 K, and relaxed it. r²SCAN at 500 eV (PAW, Γ point, dipole correction) then relaxed it for up to 12 steps, towards 0.12 eV/Å. Atoms tagged 0 stayed where the potentials put them, and those tagged 2 moved as one body. The undoped stacks' and crystalline oxides' values were calculated beforehand in the DFT code, with the same PAW files. A threshold shift is the vacuum step of a blank, which is the same stack with a layer of HfO₂, less this stack's.", "check_against_measurements": "This method missed its check: for six elements, differences between mean shifts were 0.32 V off, where 0.25 was allowed and predicting no change gives 0.44. That supports a large change's direction, and not its size. The other quantities are unchecked. No measured shift was compared for Tl.", "limits": "There is no silicon channel, gate metal or fixed charge, and the layer was put at the interface by hand. The potentials have no explicit long-range electrostatics. PET-MAD's energies favour large dipoles more than r²SCAN's do, so it probably exaggerates differences between layers. The slab's free faces can set its gap. The melt's height is fixed by an assumed volume for each oxide, which the added thickness mostly repeats.", "note": "This is one small glass. Its step scatters from glass to glass by 0.6 to 1.2 V, depending on the layer, so only the mean of many is a prediction. A state's shares are as the DFT code divides it among the atoms, and another division would give other shares.", "zero_of_the_shifts": "The blank only adds HfO₂ to HfO₂, which should shift nothing, yet its vacuum step lies 0.26 ± 0.05 V from that of the stack with no layer, for an unknown cause. So the zero of these shifts is unsure by about that much, and those from the blank were mostly more negative than the measured ones.", "threshold_shift_of_all_cells_V": {"mean": -1.09, "standard_error": 0.087, "cells": 125, "mean_from_the_stack_with_no_layer": -0.82}, "r2SCAN": {"vacuum_step_hafnia_less_silica_eV": -0.36, "slab_gap_eV": 3.48, "highest_filled_state_shares": {"O": 0.95, "Si": 0.0, "Hf": 0.05, "Tl": 0.0, "La": 0.0}, "lowest_empty_state_shares": {"O": 0.29, "Si": 0.01, "Hf": 0.02, "Tl": 0.64, "La": 0.04}, "threshold_shift_V": -0.991, "largest_force_left_eV_per_angstrom": 0.71, "dopants": {"La": {"effective_coordination_number": 4.52, "oxygen_bond_angstrom": 2.396, "share_of_its_oxygens_on_Si": 0.4, "share_of_its_oxygens_on_Hf": 0.7}, "Tl": {"effective_coordination_number": 3.11, "oxygen_bond_angstrom": 2.557, "share_of_its_oxygens_on_Si": 0.41, "share_of_its_oxygens_on_Hf": 0.71}}, "Si_O_Si_bridges": 43, "oxygens_on_one_Si": 10, "O_O_bonds": 0}, "structure_from_the_learned_potentials": {"cell_angstrom": [10.5, 10.5, 29.0], "elements": "O O O O Si O O Si O Si O Si O O O O O Si Si O O Si Si Si O Si O O O Si O O O Si Si O O O Si O Si O O Si O Si O O Si O O O O O Si O O O O O O Si O Si Si O O O Si O O Si O O Hf O O O O O Hf O Hf Hf O O O Hf Hf O Hf Hf O O Hf Hf O O O O O O O O O Hf O O Hf Hf O O O O O O O Hf O O O Hf Hf Hf O Hf Hf O O O Hf O O O Hf O O O Hf O Hf O Hf O O O Tl Tl La Tl O O Tl Tl Tl La O O", "tags": "11101010110011101010101001111111010100000111000000000001100111001111000111221212221211212222211111112212122121221211212111211122221221122111212211111111111111", "positions_angstrom": [[2.774, 5.329, 11.567], [7.504, 8.431, 9.638], [9.97, 2.393, 12.19], [5.884, 2.443, 5.684], [10.145, 2.685, 10.636], [0.564, 1.267, 5.599], [7.058, 1.685, 13.181], [8.22, 1.629, 8.484], [8.731, 6.25, 9.838], [4.46, 5.224, 11.314], [4.979, 0.571, 7.449], [3.121, 4.092, 7.867], [6.269, 9.809, 11.883], [0.501, 9.038, 10.068], [10.04, 7.415, 11.891], [8.508, 2.124, 5.444], [8.787, 9.728, 11.416], [9.2, 8.319, 6.061], [1.442, 8.031, 9.203], [8.0, 7.351, 5.455], [5.677, 1.209, 9.834], [5.835, 0.018, 8.702], [7.417, 8.881, 11.211], [1.862, 1.843, 8.961], [3.276, 1.653, 5.815], [4.362, 7.715, 9.291], [8.712, 2.353, 9.884], [2.981, 4.925, 9.22], [1.036, 4.332, 14.865], [1.739, 5.182, 10.271], [8.638, 5.076, 12.244], [1.054, 6.519, 9.667], [7.012, 6.582, 7.732], [8.745, 6.45, 11.485], [3.934, 6.487, 6.354], [2.931, 8.278, 9.816], [9.583, 1.3, 7.681], [5.411, 6.386, 5.659], [4.66, 1.943, 6.634], [0.157, 7.94, 5.412], [6.974, 6.236, 6.131], [0.428, 9.861, 12.696], [3.142, 1.861, 9.974], [10.173, 3.972, 15.595], [1.915, 0.639, 7.87], [9.534, 1.0, 6.077], [1.792, 3.168, 7.999], [2.84, 7.321, 5.494], [8.152, 7.243, 8.692], [7.395, 0.229, 8.296], [2.162, 9.77, 5.608], [4.149, 7.168, 7.795], [7.429, 4.682, 5.813], [3.195, 5.057, 6.579], [1.643, 8.293, 5.992], [4.648, 1.402, 12.155], [4.867, 6.548, 10.336], [9.048, 9.944, 5.81], [7.467, 2.858, 7.726], [7.491, 7.44, 11.97], [4.866, 3.703, 10.739], [5.926, 0.596, 12.92], [4.41, 3.12, 7.723], [1.981, 0.748, 6.224], [4.596, 2.099, 10.653], [0.639, 1.602, 9.952], [5.222, 9.104, 9.168], [0.528, 4.11, 10.457], [7.337, 3.072, 6.118], [9.196, 7.953, 7.664], [1.437, 8.235, 7.588], [10.241, 9.007, 11.513], [1.818, 1.318, 14.059], [10.351, 3.351, 17.11], [2.264, 0.377, 23.16], [0.512, 6.776, 23.584], [7.257, 0.622, 16.437], [2.268, 9.624, 21.576], [7.449, 3.091, 19.955], [5.765, 9.631, 21.572], [9.264, 0.378, 23.158], [5.765, 7.104, 21.773], [0.133, 10.355, 19.353], [5.764, 0.381, 23.157], [0.995, 5.958, 18.875], [1.875, 0.429, 18.627], [5.764, 1.854, 21.767], [8.916, 1.599, 16.711], [7.516, 8.218, 22.056], [7.515, 4.336, 23.529], [5.764, 5.631, 23.161], [0.516, 2.964, 22.058], [4.016, 4.335, 23.533], [3.695, 1.005, 16.418], [7.66, 5.379, 16.978], [3.512, 1.725, 18.288], [7.923, 3.361, 17.373], [6.045, 5.5, 18.247], [7.573, 8.292, 19.806], [10.002, 0.325, 15.502], [0.515, 4.334, 23.529], [9.265, 7.099, 21.763], [4.144, 8.312, 19.895], [7.518, 6.778, 23.583], [8.798, 5.449, 18.84], [7.516, 2.968, 22.055], [2.265, 7.097, 21.77], [9.37, 2.686, 14.85], [4.013, 8.216, 22.06], [9.254, 3.513, 19.089], [7.515, 9.586, 23.531], [0.513, 9.583, 23.527], [9.377, 1.341, 18.668], [2.265, 1.847, 21.768], [5.478, 8.756, 17.314], [3.74, 5.518, 18.97], [4.013, 6.776, 23.588], [5.72, 3.952, 19.459], [9.266, 1.85, 21.769], [0.434, 8.365, 19.951], [3.908, 2.988, 19.981], [2.078, 4.417, 19.396], [4.014, 2.967, 22.058], [5.427, 10.494, 16.372], [3.272, 6.437, 16.396], [4.369, 4.931, 17.022], [2.264, 5.627, 23.162], [5.764, 4.382, 21.574], [4.014, 1.527, 23.584], [4.016, 9.585, 23.533], [10.47, 1.164, 13.682], [7.514, 1.528, 23.582], [9.262, 9.627, 21.573], [2.649, 3.513, 17.65], [5.749, 9.182, 19.292], [9.266, 4.376, 21.572], [0.515, 1.525, 23.587], [0.563, 3.111, 19.924], [9.234, 7.472, 18.955], [8.338, 7.276, 17.173], [9.264, 5.63, 23.156], [9.911, 9.243, 17.947], [0.516, 8.213, 22.055], [2.267, 4.376, 21.577], [9.006, 5.112, 15.42], [5.364, 10.422, 14.298], [5.208, 7.173, 14.304], [1.749, 9.949, 15.946], [7.313, 3.952, 13.631], [1.677, 6.48, 14.275], [5.26, 5.28, 12.701], [6.053, 5.117, 15.666], [2.98, 9.767, 12.581], [3.188, 3.061, 14.732], [8.563, 8.677, 15.263], [2.54, 7.558, 18.43], [5.126, 3.064, 17.768], [5.154, 0.465, 18.61]]}, "structure_after_r2SCAN": {"cell_angstrom": [10.5, 10.5, 29.0], "elements": "O O O O Si O O Si O Si O Si O O O O O Si Si O O Si Si Si O Si O O O Si O O O Si Si O O O Si O Si O O Si O Si O O Si O O O O O Si O O O O O O Si O Si Si O O O Si O O Si O O Hf O O O O O Hf O Hf Hf O O O Hf Hf O Hf Hf O O Hf Hf O O O O O O O O O Hf O O Hf Hf O O O O O O O Hf O O O Hf Hf Hf O Hf Hf O O O Hf O O O Hf O O O Hf O Hf O Hf O O O Tl Tl La Tl O O Tl Tl Tl La O O", "tags": "11101010110011101010101001111111010100000111000000000001100111001111000111221212221211212222211111112212122121221211212111211122221221122111212211111111111111", "positions_angstrom": [[2.781, 5.323, 11.555], [7.526, 8.434, 9.635], [10.024, 2.331, 12.143], [5.884, 2.443, 5.684], [10.155, 2.678, 10.61], [0.564, 1.267, 5.599], [7.14, 1.665, 13.048], [8.22, 1.629, 8.484], [8.719, 6.212, 9.798], [4.464, 5.228, 11.296], [4.979, 0.571, 7.449], [3.121, 4.092, 7.867], [6.292, 9.81, 11.82], [0.439, 8.978, 10.001], [10.053, 7.31, 11.847], [8.508, 2.124, 5.444], [8.826, 9.658, 11.483], [9.2, 8.319, 6.061], [1.441, 8.003, 9.187], [8.0, 7.351, 5.455], [5.676, 1.223, 9.81], [5.835, 0.018, 8.702], [7.443, 8.846, 11.218], [1.862, 1.843, 8.961], [3.276, 1.653, 5.815], [4.357, 7.72, 9.29], [8.712, 2.36, 9.874], [2.999, 4.92, 9.217], [1.089, 4.263, 14.684], [1.751, 5.17, 10.262], [8.609, 4.997, 12.166], [1.064, 6.485, 9.62], [7.012, 6.582, 7.732], [8.735, 6.385, 11.446], [3.934, 6.487, 6.354], [2.921, 8.276, 9.812], [9.583, 1.3, 7.681], [5.411, 6.386, 5.659], [4.66, 1.943, 6.634], [0.157, 7.94, 5.412], [6.974, 6.236, 6.131], [0.57, 9.71, 12.598], [3.136, 1.868, 9.974], [10.223, 3.853, 15.379], [1.915, 0.639, 7.87], [9.534, 1.0, 6.077], [1.792, 3.168, 7.999], [2.84, 7.321, 5.494], [8.152, 7.243, 8.692], [7.395, 0.229, 8.296], [2.162, 9.77, 5.608], [4.149, 7.168, 7.795], [7.429, 4.682, 5.813], [3.195, 5.057, 6.579], [1.643, 8.293, 5.992], [4.676, 1.419, 12.126], [4.867, 6.553, 10.324], [9.048, 9.944, 5.81], [7.467, 2.858, 7.726], [7.497, 7.386, 11.938], [4.872, 3.714, 10.705], [5.975, 0.609, 12.847], [4.41, 3.12, 7.723], [1.981, 0.748, 6.224], [4.598, 2.111, 10.633], [0.626, 1.578, 9.918], [5.224, 9.102, 9.158], [0.551, 4.091, 10.439], [7.337, 3.072, 6.118], [9.196, 7.953, 7.664], [1.437, 8.235, 7.588], [10.265, 8.896, 11.48], [1.919, 1.202, 13.876], [10.389, 3.294, 16.921], [2.682, 0.054, 22.868], [0.929, 6.453, 23.292], [7.472, 0.436, 16.353], [2.685, 9.301, 21.284], [7.971, 2.524, 19.728], [6.183, 9.308, 21.28], [9.681, 0.055, 22.866], [6.182, 6.781, 21.481], [0.226, 10.057, 19.215], [6.182, 0.058, 22.865], [0.979, 5.7, 18.688], [2.019, 0.084, 18.571], [6.182, 1.531, 21.475], [9.123, 1.407, 16.517], [7.933, 7.895, 21.764], [7.933, 4.013, 23.237], [6.182, 5.308, 22.869], [0.934, 2.64, 21.766], [4.433, 4.012, 23.241], [3.6, 0.66, 16.356], [7.748, 5.148, 16.907], [3.519, 1.463, 18.179], [7.951, 3.092, 17.314], [6.12, 4.89, 18.195], [7.908, 8.051, 19.571], [10.155, 0.113, 15.316], [0.932, 4.011, 23.237], [9.683, 6.776, 21.471], [4.549, 8.06, 19.602], [7.935, 6.455, 23.291], [8.833, 5.164, 18.76], [7.933, 2.645, 21.763], [2.682, 6.774, 21.478], [9.52, 2.496, 14.718], [4.431, 7.893, 21.768], [9.611, 3.322, 18.915], [7.932, 9.263, 23.239], [0.931, 9.26, 23.235], [9.734, 1.128, 18.369], [2.682, 1.524, 21.476], [5.717, 8.751, 17.071], [3.773, 5.528, 18.666], [4.43, 6.453, 23.296], [6.224, 3.081, 18.893], [9.683, 1.527, 21.476], [0.809, 8.077, 19.679], [4.314, 2.729, 19.648], [2.296, 4.331, 19.226], [4.432, 2.644, 21.766], [5.552, 10.556, 16.298], [3.471, 6.222, 16.138], [4.458, 4.671, 16.905], [2.682, 5.304, 22.87], [6.182, 4.059, 21.282], [4.432, 1.204, 23.292], [4.434, 9.262, 23.241], [10.583, 1.016, 13.524], [7.931, 1.205, 23.29], [9.68, 9.304, 21.281], [2.824, 3.343, 17.524], [6.104, 9.029, 19.077], [9.683, 4.053, 21.28], [0.932, 1.202, 23.295], [0.945, 2.844, 19.65], [9.58, 7.089, 18.775], [8.586, 6.946, 17.032], [9.682, 5.306, 22.863], [10.097, 8.939, 17.772], [0.933, 7.89, 21.763], [2.684, 4.052, 21.285], [8.969, 4.885, 15.251], [5.44, 10.467, 14.238], [5.214, 7.175, 14.42], [1.746, 9.633, 15.834], [7.202, 3.925, 13.555], [1.811, 6.381, 14.172], [5.254, 5.275, 12.68], [6.145, 5.036, 15.594], [3.122, 9.68, 12.571], [3.27, 2.895, 14.567], [8.567, 8.474, 15.218], [2.778, 7.496, 18.261], [5.228, 2.574, 17.189], [5.344, 0.354, 18.54]]}, "run_times": ["melt and quench of 2 cells with the learned potential PET-MAD, 64 runs (158 atoms): 2,806 to 4,915 s each on 4 vCPUs (AMD EPYC, Intel Xeon).", "r²SCAN relaxation, 125 runs (158 atoms): 82 to 870 s each on 16 vCPUs (AMD EPYC, Intel Xeon).", "HSE06 single point, 4 runs (158 atoms): 416 to 994 s each on 16 vCPUs (AMD EPYC, Intel Xeon)."]}